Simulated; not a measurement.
{"formula": "Sr2Ru3O10", "space_group": "P-1", "property": "surface energy and band edges", "of": {"face": "(0 1 0)", "termination": "SrO, with 2 O at 0.52 Å beneath it as cut"}, "method": {"name": "r²SCAN on a slab", "program": "dft"}, "notes": ["The cut breaks 10.6 Sr–O (2.55 to 2.60 Å) bonds per nm², for the two new faces together.", "The slab is bare and stoichiometric. A learned potential (PET-OMat) chose its cut and starting positions, from which r²SCAN relaxed it.", "The remaining notes are on the crystal's structure and ground state.", "r²SCAN can choose the wrong magnetic order, or give one to a crystal that really has none."], "caution": "Some of these results are doubtful; see the notes after them.", "structure": {"cell": {"a": 5.873, "b": 6.193, "c": 6.404, "alpha": 75.56, "beta": 89.77, "gamma": 62.87}, "sites": [["Sr", "2i", 0.3208, 0.3408, 0.8522], ["Ru", "1a", 0, 0, 0], ["Ru", "2i", 0.2526, 0.9964, 0.5002], ["O", "2i", 0.1112, 0.7607, 0.5566], ["O", "2i", 0.1434, 0.6638, 0.0792], ["O", "2i", 0.259, 0.9994, 0.1972], ["O", "2i", 0.2714, 0.974, 0.8086], ["O", "2i", 0.3807, 0.2419, 0.4621]], "relaxed_in": "r²SCAN", "starting_structure": "a calculated one from the Materials Project", "slab": {"atoms": 60, "thickness_A": 10.6, "surface_cell": {"a": 8.71, "b": 8.67, "gamma": 85.0}}}, "values": {"surface_energy_J_per_m2": null, "ionisation_energy_eV": null, "electron_affinity_eV": null}, "ground_state": {"method": "r²SCAN", "program": "dft", "energy_above_hull_meV_per_atom": 80, "magnetic_order": "antiferromagnetic"}, "notes_on_the_results": {"notes": ["More than 3.5 Å below the face, neighbouring atoms move 1.1 Å against each other as the slab relaxes, so it may no longer be a piece of this crystal. So its figures are unreliable, and none is given as a value.", "The remaining notes are on the crystal's structure and ground state.", "The crystal's relaxation began in space group C2/m with 15 atoms in the primitive cell, and didn't keep that symmetry.", "Without a U, the gap in r²SCAN of a compound with moments on an open d shell can be several times too narrow.", "The ground state leaves out spin–orbit coupling, which is strong on Ru, and can change or remove the moments, and with them the order and any gap."], "on_the_method": {"known_error": "None applies, since it gives no value."}}, "run_times": {"this_property": ["The learned potential PET-OMat, first guess at the structure, which DFT may not use (30 atoms): 13 s on 4 vCPUs (AMD EPYC).", "The learned potential PET-OMat, screening and relaxations of candidate slabs, 4 runs: from 89 s (at most 96 atoms, 1 face) to 8.4 min (at most 200 atoms, 7 faces) on 16 vCPUs (AMD EPYC), summing to 17 min.", "r²SCAN relaxation in a fixed cell (60 atoms, 9 k-points, spin-polarised, cell with vacuum, 25 steps): 35 min on 16 vCPUs (AMD EPYC).", "r²SCAN relaxation in a fixed cell, 3 runs (spin-polarised, cell with vacuum): from 2.0 h (90 atoms, 9 k-points, 14 steps) to 3.5 h (90 atoms, 12 k-points, 10 steps) on 32 vCPUs (AMD EPYC), summing to 7.7 h.", "r²SCAN single point, 7 runs (spin-polarised): from 36 s (30 atoms, 84 k-points) to 21 min (90 atoms, 15 k-points, cell with vacuum) on 16 vCPUs, summing to 61 min.", "r²SCAN single point (60 atoms, 15 k-points, spin-polarised, cell with vacuum): 12 min on 32 vCPUs (AMD EPYC).", "r²SCAN relaxation in a fixed cell, with its SCF unconverged, 3 runs (spin-polarised, cell with vacuum): from 17 min (90 atoms, 9 k-points) to 64 min (60 atoms, 12 k-points, 12 steps) on 16 vCPUs (AMD EPYC), summing to 1.9 h.", "r²SCAN single point, with its SCF unconverged (60 atoms, 15 k-points, spin-polarised, cell with vacuum): 25 min on 16 vCPUs (AMD EPYC).", "r²SCAN single point with band energies, 3 runs (spin-polarised): from 26 s (30 atoms, 18 k-points, bands at 1 k-point) to 19 min (90 atoms, 15 k-points, bands at 17 k-points, cell with vacuum) on 16 vCPUs (AMD EPYC), summing to 21 min.", "HSE06 single point with band energies (30 atoms, 18 k-points, bands at 5 k-points, spin-polarised): 16 min on 16 vCPUs (Intel Xeon).", "HSE06 single point, unfinished (60 atoms, 6 k-points, spin-polarised, cell with vacuum): 10 h on 16 vCPUs (AMD EPYC).", "Together these used 489 vCPU-hours.", "These runs were for 3 cuts of its faces together."]}}